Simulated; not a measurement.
{"formula": "NaB3O5", "space_group": "P2_1/c", "property": "formation and cohesive energy", "units": {"formation energy": "eV per atom", "cohesive energy": "eV per atom"}, "notes": ["These energies are for 0 K, without zero-point motion, and without spin–orbit coupling unless their method names it.", "The starting structure is a measured one from the Crystallography Open Database, with 108 atoms in the primitive cell.", "A method without structure_from relaxed the crystal itself. Its time sums all of its runs on this crystal, with any search of magnetic orders. A method with structure_from starts from that ground state, whose runs its time leaves out, and so does one with relaxed_again_from, which then relaxes the crystal by its own method. Runs on elements and free atoms, which many crystals share, are mostly left out too. Machines differ, so like runs' times can differ severalfold. K-points are counted before symmetry."], "calculated": {"learned potentials": [{"method": "MACE-MPA-0 (a learned potential that was trained on PBE), at its own relaxed structure and not DFT's", "program": "UPET 0.3.1; MACE 0.3.16; ASE 3.30", "values": {"formation energy": -2.36}, "vCPU_hours": 3.5, "longest_run": "The learned potentials MACE-MPA-0, PET-MAD, PET-OMat and PET-OMATPES, relaxation in each (92 atoms): 7.0 min on 4 vCPUs (AMD EPYC)", "time_is_shared_with": ["PET-MAD", "PET-OMATPES", "PET-OMat"]}, {"method": "PET-MAD (a learned potential that was trained on r²SCAN), at its own relaxed structure and not DFT's", "program": "UPET 0.3.1; MACE 0.3.16; ASE 3.30", "values": {"formation energy": -2.568}, "vCPU_hours": 3.5, "longest_run": "The learned potentials MACE-MPA-0, PET-MAD, PET-OMat and PET-OMATPES, relaxation in each (92 atoms): 7.0 min on 4 vCPUs (AMD EPYC)", "time_is_shared_with": ["PET-OMATPES", "PET-OMat", "MACE-MPA-0"]}, {"method": "PET-OMat (a learned potential that was trained on PBE), at its own relaxed structure and not DFT's", "program": "UPET 0.3.1; MACE 0.3.16; ASE 3.30", "values": {"formation energy": -2.396}, "vCPU_hours": 3.5, "longest_run": "The learned potentials MACE-MPA-0, PET-MAD, PET-OMat and PET-OMATPES, relaxation in each (92 atoms): 7.0 min on 4 vCPUs (AMD EPYC)", "time_is_shared_with": ["PET-MAD", "PET-OMATPES", "MACE-MPA-0"]}, {"method": "PET-OMATPES (a learned potential that was trained on r²SCAN), at its own relaxed structure and not DFT's", "program": "UPET 0.3.1; MACE 0.3.16; ASE 3.30", "values": {"formation energy": -2.54}, "vCPU_hours": 3.5, "longest_run": "The learned potentials MACE-MPA-0, PET-MAD, PET-OMat and PET-OMATPES, relaxation in each (92 atoms): 7.0 min on 4 vCPUs (AMD EPYC)", "time_is_shared_with": ["PET-MAD", "PET-OMat", "MACE-MPA-0"]}], "the local density approximation": [{"method": "LDA", "program": "our DFT code", "notes": ["Its PAW files were made for PBE, and in tests two programs' LDA formation energies typically differed by 0.01 eV per atom, and by 0.02 in oxides."], "values": {"formation energy": -2.664}, "vCPU_hours": 1.4, "longest_run": "Our DFT code, LDA relaxation (108 atoms, 12 k-points, 8 steps): 97 s on 16 vCPUs (AMD EPYC)"}], "GGAs": [{"method": "BLYP", "program": "our DFT code", "values": {"formation energy": -2.51}, "vCPU_hours": 1.2, "longest_run": "Our DFT code, BLYP single point with band energies (108 atoms, 8 k-points, bands at 56 k-points): 80 s on 16 vCPUs (Intel Xeon)"}, {"method": "PBE", "program": "VASP 6.6.1", "values": {"formation energy": -2.388}}, {"method": "PBE", "program": "our DFT code", "values": {"formation energy": -2.389}, "vCPU_hours": 1.5, "longest_run": "Our DFT code, PBE single point (108 atoms, 36 k-points): 1.8 min on 16 vCPUs (AMD EPYC)"}, {"method": "PBEsol", "program": "our DFT code", "values": {"formation energy": -2.443}, "vCPU_hours": 1.2, "longest_run": "Our DFT code, PBEsol relaxation (108 atoms, 12 k-points, 9 steps): 1.9 min on 16 vCPUs (AMD EPYC)"}, {"method": "PBEsol", "program": "VASP 6.6.1", "values": {"formation energy": -2.443}}, {"method": "revPBE", "program": "our DFT code", "values": {"formation energy": -2.281}, "vCPU_hours": 1.8, "longest_run": "Our DFT code, revPBE relaxation (108 atoms, 12 k-points, 9 steps): 2.5 min on 16 vCPUs (AMD EPYC)"}, {"method": "RPBE", "program": "our DFT code", "values": {"formation energy": -2.275}, "vCPU_hours": 1.7, "longest_run": "Our DFT code, RPBE single point (108 atoms, 36 k-points): 96 s on 16 vCPUs (Intel Xeon)"}], "GGAs with dispersion forces": [{"method": "BEEF-vdW", "program": "VASP 6.6.1", "values": {"formation energy": -2.379}}, {"method": "optB86b-vdW", "program": "VASP 6.6.1", "values": {"formation energy": -2.489}}, {"method": "optB88-vdW", "program": "VASP 6.6.1", "values": {"formation energy": -2.564}}, {"method": "PBE+D3", "program": "our DFT code", "values": {"formation energy": -2.405}, "vCPU_hours": 1.5, "longest_run": "Our DFT code, PBE+D3 single point with band energies (108 atoms, 12 k-points, bands at 56 k-points): 2.0 min on 16 vCPUs (Intel Xeon)"}, {"method": "rev-vdW-DF2", "program": "VASP 6.6.1", "values": {"formation energy": -2.485}}, {"method": "revPBE+D3", "program": "our DFT code", "values": {"formation energy": -2.311}, "vCPU_hours": 1.5, "longest_run": "Our DFT code, revPBE+D3 single point (108 atoms, 36 k-points): 1.8 min on 16 vCPUs (AMD EPYC)"}, {"method": "rVV10", "program": "VASP 6.6.1", "values": {"formation energy": -2.486}}, {"method": "vdW-DF-cx", "program": "VASP 6.6.1", "values": {"formation energy": -2.442}}, {"method": "vdW-DF2", "program": "VASP 6.6.1", "values": {"formation energy": -2.587}}, {"method": "vdW-DF3-opt2", "program": "VASP 6.6.1", "values": {"formation energy": -2.51}}, {"method": "BEEF-vdW, with its ensemble's spread", "program": "VASP 6.6.1", "relaxed_again_from": "r²SCAN", "uncertainty_of_the_calculation": {"formation energy": 0.21}, "values": {"formation energy": -2.379}}], "meta-GGAs": [{"method": "LAK", "program": "VASP 6.6.1", "values": {"formation energy": -2.529}}, {"method": "MS2", "program": "VASP 6.6.1", "values": {"formation energy": -2.43}}, {"method": "revTPSS", "program": "VASP 6.6.1", "notes": ["In our tests this functional took one or more elements, which it isn't run on, to energies that seem too low by over 0.1 eV per atom. A compound could do the same."], "values": {"formation energy": -2.378}}, {"method": "r²SCAN", "program": "our DFT code", "values": {"formation energy": -2.554, "cohesive energy": 6.32}, "vCPU_hours": 1.8, "longest_run": "Our DFT code, r²SCAN single point (108 atoms, 12 k-points, spin-polarised): 2.5 min on 16 vCPUs (Intel Xeon)"}, {"method": "r²SCAN", "program": "VASP 6.6.1", "values": {"formation energy": -2.55, "cohesive energy": 6.28}}, {"method": "r²SCAN+D3", "program": "our DFT code", "values": {"formation energy": -2.565}, "vCPU_hours": 2.0, "longest_run": "Our DFT code, r²SCAN+D3 single point with band energies (108 atoms, 12 k-points, bands at 56 k-points): 3.3 min on 16 vCPUs (AMD EPYC)"}, {"method": "r²SCAN+D4", "program": "our DFT code", "values": {"formation energy": -2.566}, "vCPU_hours": 1.0, "longest_run": "Our DFT code, r²SCAN+D4 single point with band energies (108 atoms, 12 k-points, bands at 56 k-points): 87 s on 16 vCPUs (AMD EPYC)"}, {"method": "r²SCAN+rVV10", "program": "our DFT code", "values": {"formation energy": -2.576, "cohesive energy": 6.39}, "vCPU_hours": 1.7, "longest_run": "Our DFT code, r²SCAN+rVV10 relaxation (108 atoms, 12 k-points, 8 steps): 2.5 min on 16 vCPUs (AMD EPYC)"}, {"method": "SCAN", "program": "VASP 6.6.1", "values": {"formation energy": -2.581}}], "hybrid functionals": [{"method": "B3LYP", "program": "our DFT code", "values": {"formation energy": -2.62}, "vCPU_hours": 3.6, "longest_run": "Our DFT code, B3LYP relaxation (108 atoms, 4 k-points, 8 steps): 2.8 min on 32 vCPUs (AMD EPYC)"}, {"method": "HSE06", "program": "our DFT code", "values": {"formation energy": -2.49}, "vCPU_hours": 4.1, "longest_run": "Our DFT code, HSE06 relaxation (108 atoms, 4 k-points, 8 steps): 3.0 min on 32 vCPUs (Intel Xeon)"}, {"method": "HSE06", "program": "VASP 6.6.1", "values": {"formation energy": -2.493}}, {"method": "HSE06+D3", "program": "our DFT code", "values": {"formation energy": -2.504}, "vCPU_hours": 4.3, "longest_run": "Our DFT code, r²SCAN+rVV10 single point with band energies (108 atoms, 12 k-points, bands at 56 k-points): 3.1 min on 16 vCPUs (Intel Xeon)"}, {"method": "HSEsol", "program": "our DFT code", "values": {"formation energy": -2.545}, "vCPU_hours": 13, "longest_run": "Our DFT code, HSEsol relaxation (108 atoms, 4 k-points, 7 steps): 16 min on 32 vCPUs (AMD EPYC)"}, {"method": "PBE0", "program": "our DFT code", "values": {"formation energy": -2.49}, "vCPU_hours": 4.5, "longest_run": "Our DFT code, PBE0 relaxation (108 atoms, 4 k-points, 8 steps): 3.4 min on 32 vCPUs (AMD EPYC)"}, {"method": "r²SCAN0", "program": "our DFT code", "values": {"formation energy": -2.605}, "vCPU_hours": 5.5, "longest_run": "Our DFT code, r²SCAN0 relaxation (108 atoms, 4 k-points, 7 steps): 4.5 min on 32 vCPUs (AMD EPYC)"}, {"method": "r²SCANh", "program": "our DFT code", "values": {"formation energy": -2.575}, "vCPU_hours": 4.7, "longest_run": "Our DFT code, r²SCANh relaxation (108 atoms, 4 k-points, 7 steps): 3.5 min on 32 vCPUs (AMD EPYC)"}]}, "without_a_value": [{"methods": ["AM05 in VASP"], "why": "It ran, and gave no value of this that we count. Its report says: Elemental O couldn't be calculated in AM05, so there is no formation energy."}, {"methods": ["r²SCAN in ABINIT"], "why": "It gave no result. Our own script stopped ABINIT's run of band energies, because its log had been silent for 30 minutes. But ABINIT logs only the first k-point of such a run, so it was probably still working. That is listed as an error, though the stop was ours."}, {"methods": ["r²SCAN-L in VASP"], "why": "Our set-up doesn't run it."}, {"methods": ["OFR2 in VASP"], "why": "Our set-up doesn't run it."}, {"methods": ["AFQMC on cohesion, on r²SCAN in our DFT code"], "why": "Our set-up doesn't run it: Its cell has over 96 electrons to be walked, which is too many for the memory that a run is given here, in the larger basis that a cohesive energy needs."}, {"methods": ["diffusion Monte Carlo on cohesion, on r²SCAN in our DFT code"], "why": "Our set-up doesn't run it: The orbitals of this crystal for diffusion Monte Carlo could need more than the 108 GiB of memory that it is given here."}, {"methods": ["the RPA on formation and cohesion, on r²SCAN in our DFT code"], "why": "Our set-up doesn't run it: For the cell of this crystal, with 108 atoms in 1193 Å³, one of the RPA's runs could outlast the 20 hours on 32 vCPUs that a run is given here. The time also goes by a cell's electrons and its symmetry."}]}